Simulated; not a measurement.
{"formula": "Ce4Pu3O12", "space_group": "P-1", "property": "orbital make-up of the electronic states", "method": {"name": "r²SCAN+U (U = 1 eV on Ce and 1 eV on Pu), with Löwdin's projections of the states", "program": "dft", "known_error": "We haven't tested it with a U on an f shell, and without a U another choice of orbitals often changes a share by 10 to 60% of itself, and typically moves a centre by 0.1 eV, or by 0.3 for an early metal's d and 0.7 for a metal's p."}, "notes": ["The DFT code projects the states on free atoms' orbitals, made orthogonal by Löwdin's method, and our own script averages over energy, so counts and shares are approximate.", "A shell's centre is the mean energy of the middle 80% of its filled states, over all its element's atoms, and its marks are the means around their 10% and 90% points. Its count includes its share of the bonds, so a formally empty shell has one too.", "What a shell has below the lowest energy that is counted, as in the 2s bands of N, O and F, is left out, so its count can be short.", "Energies are from the Fermi level, and states are counted down to −12 eV. A shell may have gaps between its marks, so its centre is a mean and needn't be a level. Weight in a distant band can pull a mark far out, and the centre too.", "The U lowers the filled states of the shell that it acts on and raises the empty ones, so these figures depend on its size.", "In reality the 5f states of Pu are much changed by spin–orbit coupling and by correlation, which are left out, so their figures are only a rough guide.", "Densities of states are of both spins, and are converged to about 5%, except beside narrow peaks and in dips. Those at the Fermi level are averaged over about 0.1 eV, so beside a steep edge they take in its tail.", "The rest of the states lies in shells that aren't named, such as most elements' outer s, or in no orbital, as between the atoms. Most metals' empty p shells aren't projected on, so their neighbours' counts and shares take in part of that weight.", "The d shells of Ce and Pu are wide enough to take in part of the neighbours' states, so their weight in the filled states and at the Fermi level can be too high.", "These states are calculated without spin–orbit coupling, which would split Ce 4f.", "The remaining notes are on the crystal's structure and ground state.", "r²SCAN+U can choose the wrong magnetic order, or give one to a crystal that really has none."], "caution": "The crystal's structure or ground state is in some doubt; see the notes after the results.", "structure": {"cell": {"a": 6.744, "b": 6.766, "c": 6.76, "alpha": 99.26, "beta": 99.22, "gamma": 99.58}, "sites": [["Ce", "2i", 0.1395, 0.3016, 0.6022], ["Ce", "2i", 0.2993, 0.6034, 0.1383], ["Pu", "1a", 0, 0, 0], ["Pu", "2i", 0.3979, 0.8626, 0.6988], ["O", "2i", 0.0659, 0.3168, 0.9343], ["O", "2i", 0.0654, 0.9298, 0.6863], ["O", "2i", 0.1815, 0.5907, 0.4397], ["O", "2i", 0.3215, 0.9378, 0.0694], ["O", "2i", 0.418, 0.5718, 0.8206], ["O", "2i", 0.4354, 0.1718, 0.5829]], "relaxed_in": "r²SCAN+U (U = 1 eV on Ce and 1 eV on Pu)", "starting_structure": "a guess, made by putting other elements into another crystal's structure, and relaxing or resizing it with learned potentials"}, "values": {"filled_shells": {"Ce 5d": {"electrons_per_atom": 1.2, "centre_eV": -4.62, "lower_mark_eV": -5.5, "upper_mark_eV": -3.4}, "Ce 4f": {"electrons_per_atom": 1.1, "centre_eV": -0.91, "lower_mark_eV": -3.9, "upper_mark_eV": 0.0}, "Pu 6d": {"electrons_per_atom": 1.3, "centre_eV": -4.79, "lower_mark_eV": -5.6, "upper_mark_eV": -3.5}, "Pu 5f": {"electrons_per_atom": 4.9, "centre_eV": -2.18, "lower_mark_eV": -4.2, "upper_mark_eV": -1.0}, "O 2p": {"electrons_per_atom": 4.7, "centre_eV": -4.07, "lower_mark_eV": -5.3, "upper_mark_eV": -2.9}}, "states_at_the_fermi_level_per_eV_per_atom": 1.2, "mean_states_per_eV_per_atom_in_ranges_from_the_fermi_level": {"−1.5 to 0 eV": 0.23, "−0.3 to 0 eV": 0.7, "0 to 0.3 eV": 0.35, "0 to 1.5 eV": 0.35}, "shares_at_the_fermi_level_percent": {"Ce 4f": 63, "Pu 5f": 33, "O 2p": 2, "Ce 5d": 1, "the rest": 1}, "states_at_the_fermi_level_per_eV_per_atom_of_its_element": {"Ce 5d": 0.043, "Ce 4f": 3.57, "Pu 6d": 0.038, "Pu 5f": 2.51, "O 2p": 0.047}}, "ground_state": {"method": "r²SCAN+U", "program": "dft", "energy_above_hull_meV_per_atom": 0, "magnetic_order": "antiferromagnetic", "kind_of_order_is_decided_in_this_method": false}, "notes_on_the_results": {"notes": ["Within 1.5 eV of the Fermi level the density of states, per eV and atom and averaged over about 0.1 eV, is highest (1.53) at the upper end of that range. Unaveraged, it is under 0.002, as in a gap or a very light band, from about −1.28 to −0.12 eV.", "The remaining notes are on the crystal's structure and ground state.", "The ground state's moments on plutonium are the spins alone, without the orbital moments that spin–orbit coupling brings. The real moments on plutonium, and their order, may be quite different, or they may vanish.", "The magnetic order is undecided, since the lowest states are too close to rank with confidence.", "The electrons with a U may settle in several states, and this is the lowest that a search found in this cell.", "The crystal comes out as a metal with its U, which suits insulators: a U favours moments, and an order of charges or orbitals that would open a gap can be missed."]}, "run_times": {"this_property": ["r²SCAN+U single point with density of states (38 atoms, 108 k-points, 500-point k-mesh for the density of states, spin-polarised): 49 min on 16 vCPUs (Intel Xeon)."]}}